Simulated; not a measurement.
{"formula": "Pt4Cu5Ge", "space_group": "P-1", "property": "relaxed structure and formation energy", "method": {"name": "r²SCAN", "program": "our DFT code", "known_error": "On alloys and other crystals with few anions or none in our tests, it missed measured formation enthalpies by 0.05 eV per atom and volumes by 1.5% on average. Its competing phases and elements may have used any of our builds. Put on one zero, their energies agreed within 0.13 meV per atom in nine of ten, but about one magnetic run in fifty ended in another state."}, "notes": ["A learned potential took the relaxation's first steps, and DFT finished it. No distortion of lower symmetry was looked for, except any that an order of spins or orbitals brings, so the crystal may be unstable against one.", "The values with spin–orbit coupling rest on a further run, with no atom moved. All the others leave it out. In our tests on six compounds, our DFT code and VASP differed by 0.01 eV per atom on average in the coupling's effect on the formation energy.", "The hull is built from a list of measured and predicted phases of these elements, in the same method. Most of those were relaxed by a learned potential and then loosely by DFT, which in a few left the potential's cell as it was.", "In our tests the cohesive energies of 22 transition metals missed by 0.4 eV per atom on average, and a compound carries its elements' errors in proportion.", "The states at the Fermi level are averaged over about 0.1 eV.", "A label such as Pt1 counts that element's sites, in the structure's order.", "The formation energy is relative to fcc Pt, fcc Cu and diamond Ge.", "Our list of phases has no other structure of this formula, so none was compared."], "structure": {"cell": {"a": 4.454, "b": 5.304, "c": 6.107, "alpha": 75.86, "beta": 74.29, "gamma": 79.17}, "sites": [["Pt", "2i", 0.1804, 0.789, 0.6139], ["Pt", "2i", 0.3774, 0.6044, 0.1973], ["Cu", "1a", 0, 0, 0], ["Cu", "2i", 0.2196, 0.2825, 0.5989], ["Cu", "2i", 0.4144, 0.0839, 0.2031], ["Ge", "1c", 0, 0.5, 0]], "relaxed_in": "r²SCAN", "before_relaxation": {"source": "a calculated one from the Alexandria database", "space_group": "P-1", "cell": {"a": 4.517, "b": 5.348, "c": 6.171, "alpha": 75.97, "beta": 74.43, "gamma": 78.85}, "sites": [["Pt", "2i", 0.1811, 0.7887, 0.6138], ["Pt", "2i", 0.3766, 0.6032, 0.1976], ["Cu", "1a", 0, 0, 0], ["Cu", "2i", 0.2196, 0.2826, 0.5984], ["Cu", "2i", 0.4136, 0.0838, 0.2026], ["Ge", "1c", 0, 0.5, 0]]}}, "values": {"formation_energy_eV_per_atom": -0.238, "energy_above_hull_meV_per_atom": 6, "cohesive_energy_eV_per_atom": 4.85, "band_gap_eV": 0.0, "states_at_fermi_level_per_eV_per_atom": 0.28, "unenhanced_sommerfeld_coefficient_mJ_per_K2_per_mol_of_atoms": 0.67, "density_g_per_cm3": 14.56, "volume_Å3_per_atom": 13.36, "magnetic_order": "none", "formation_energy_with_spin_orbit_eV_per_atom": -0.219, "band_gap_with_spin_orbit_eV": 0.0, "states_at_fermi_level_with_spin_orbit_per_eV_per_atom": 0.3, "dimensions_of_bonding": 3, "is_polar": false, "nearest_neighbours_Å": {"Pt–Ge": 2.5, "Cu–Cu": 2.57}, "neighbours": {"Pt1": "1 Ge at 2.50 Å, 8 Cu at 2.60 to 2.72 Å and 3 Pt (1 at 2.80, 1 at 2.81 and 1 at 2.84 Å) [cuboctahedron]", "Pt2": "2 Ge at 2.52 and 2.72 Å, 7 Cu at 2.59 to 2.73 Å and 3 Pt (1 at 2.77, 1 at 2.81 and 1 at 2.84 Å) [cuboctahedron]", "Cu1": "6 Cu (2 at 2.57, 2 at 2.58 and 2 at 2.64 Å), 2 Ge at 2.65 Å and 4 Pt (2 at 2.69 and 2 at 2.72 Å) [cuboctahedron]", "Cu2": "4 Cu at 2.57 to 2.97 Å, 7 Pt at 2.60 to 2.68 Å and 1 Ge at 2.82 Å [cuboctahedron]", "Cu3": "5 Cu at 2.57 to 2.73 Å, 6 Pt at 2.59 to 2.73 Å and 1 Ge at 2.86 Å [cuboctahedron]", "Ge": "6 Pt (2 at 2.50, 2 at 2.52 and 2 at 2.72 Å) and 6 Cu (2 at 2.65, 2 at 2.82 and 2 at 2.86 Å) [cuboctahedron]"}, "lowest_mixture_of_other_formulas": [{"formula": "PtCu3", "space_group": "P4/mmm", "share_of_atoms": 0.571, "formation_energy_eV_per_atom": -0.16, "structure_is_by_analogy": true}, {"formula": "Pt2Ge", "space_group": "I4/mmm", "share_of_atoms": 0.257, "formation_energy_eV_per_atom": -0.428, "structure_is_by_analogy": true}, {"formula": "Pt6Cu5Ge", "space_group": "Cmmm", "share_of_atoms": 0.171, "formation_energy_eV_per_atom": -0.251, "structure_is_from": "Alexandria"}], "energy_above_that_mixture_meV_per_atom": 6}, "notes_on_the_results": {"notes": ["The relaxed crystal is itself among the listed phases, one from Alexandria.", "No lower state came from starting with parallel spins."]}, "run_times": {"relaxation_and_ground_state": ["The learned potential PET-MAD, first guess at the structure, which DFT may not use (10 atoms): 16 s on 4 vCPUs (AMD EPYC).", "Our DFT code, r²SCAN single point, 2 runs (10 atoms): 22 s (240 k-points, light settings) and 26 s (72 k-points, spin-polarised) on 4 vCPUs (AMD EPYC).", "Our DFT code, r²SCAN single point, 3 runs (10 atoms): from 13 s (240 k-points, spin-polarised, light settings) to 24 s (672 k-points) on 16 vCPUs (AMD EPYC), summing to 51 s.", "Our DFT code, r²SCAN relaxation, 2 runs (10 atoms): 20 s (294 k-points, 6 steps) and 33 s (672 k-points, 4 steps) on 16 vCPUs (AMD EPYC).", "Our DFT code, r²SCAN single point with band energies (10 atoms, 378 k-points, bands at 874 k-points): 33 s on 16 vCPUs (AMD EPYC).", "Our DFT code, r²SCAN single point with density of states (10 atoms, 140 k-points, 1,120-point k-mesh for the density of states): 18 s on 16 vCPUs (AMD EPYC).", "Our DFT code, r²SCAN+SOC single point with density of states (10 atoms, 140 k-points, 1,120-point k-mesh for the density of states): 75 s on 16 vCPUs (AMD EPYC).", "Together these used 66 vCPU-minutes."]}}